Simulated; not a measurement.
{"formula": "TlAgPuTe3", "space_group": "Cmcm", "property": "magnetic ground state among collinear orders", "method": {"name": "r²SCAN+rVV10", "program": "dft", "known_error": "On compounds of Ce, Yb and the actinides in our tests, it told rightly whether a magnet has a net moment or is an antiferromagnet in 29 of 41, and gave moments to 30 of 43 that have no magnetic order."}, "notes": ["The moments are spins alone, and a site's is that within a sphere whose radius is about 0.4 of its atom's shortest bond.", "A label such as Te1 counts that element's sites, in the structure's order.", "The values with spin–orbit coupling rest on a further run, with no atom moved and the spins started along c. All the others leave it out. A small change in an actinide's spin doesn't show that the coupling matters little.", "A partly filled 5f shell has several states in r²SCAN, and a calculation can end in one that is up to 0.1 eV per atom above the lowest, with another gap and another ranking of the magnetic orders.", "The moments on plutonium are the spins alone, without the orbital moment, which opposes the spin and is usually as large or larger. The real moments on plutonium, and their order, may be quite different, or they may vanish. With five 5f electrons plutonium's real moment is about 1 μB at most, and with six it is zero, so a larger spin here doesn't mean a larger real moment."], "caution": "Some of these results are doubtful; see the notes after them.", "structure": {"cell": {"a": 4.422, "b": 14.91, "c": 11.4}, "sites": [["Tl", "4c", 0, 0.2415, 0.25], ["Ag", "4c", 0, 0.5372, 0.25], ["Pu", "4a", 0, 0, 0], ["Te", "4c", 0, 0.9215, 0.25], ["Te", "8f", 0, 0.3612, 0.5473]], "relaxed_in": "r²SCAN+rVV10", "starting_structure": "a calculated one from the Alexandria database"}, "values": {"magnetic_order": "antiferromagnetic", "kind_of_order_is_decided_in_this_method": true, "net_moment_μB_per_formula_unit": 0.0, "site_moments_μB": {"Pu": [4.64, -4.64], "Te1": [0.12, -0.12]}, "with_spin_orbit": {"sizes_of_spin_moments_μB": {"Pu": 4.39}}, "without_it_on_the_same_k_points": {"sizes_of_spin_moments_μB": {"Pu": 4.64}}, "list_of_orders": [{"order": "the ground state's order (spins opposed in all of the Pu–Pu pairs at 4.44 Å, none at 5.69 Å and half at 7.77 Å)", "energy_meV_per_magnetic_atom": -9.6}, {"order": "spins opposed in all of the Pu–Pu pairs at 4.44 Å, half at 5.69 Å and half at 7.77 Å", "energy_meV_per_magnetic_atom": -7.8}, {"order": "spins opposed in all of the Pu–Pu pairs at 4.44 Å, all at 5.69 Å and half at 7.77 Å", "energy_meV_per_magnetic_atom": -5.6}, {"order": "spins opposed in none of the Pu–Pu pairs at 4.44 Å, none at 5.69 Å and all at 7.77 Å", "energy_meV_per_magnetic_atom": -4.6}, {"order": "parallel spins", "energy_meV_per_magnetic_atom": 0}]}, "ground_state": {"method": "r²SCAN+rVV10", "program": "dft", "energy_above_hull_meV_per_atom": 22}, "notes_on_the_results": {"notes": ["By their coarse meshes of k-points, the list's energies can be several meV off.", "Spins are opposed in all of the Pu–Pu pairs at 4.42 Å and in none at 5.70 Å. The spins form alternating (110) layers, 4.2 Å apart.", "This is the lowest state found from nine collinear starts. The list's distances and energies, per Pu, are from rougher runs with fewer k-points, on the structure relaxed from parallel spins. With the two compared states relaxed and with the full k-points, this state lies 15.9 meV per Pu below parallel spins. The list leaves out further states, from −0.7 up.", "In its magnetic order, a distortion strains the crystal by up to 0.3% and shifts atoms by up to 0.07 Å, which is averaged out in the structure that is given.", "The ground state's band edges weren't searched for again with spin–orbit coupling, so its gap with that may be too wide.", "In r²SCAN+rVV10, a gap as narrow as this crystal's is often half the real one, or less."]}}